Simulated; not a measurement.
{"formula": "Sc2MgGa2", "space_group": "P4/mbm", "property": "Bader charges", "method": {"name": "r²SCAN, with Bader's analysis of the density", "program": "our DFT code", "known_error": "In our tests on over 100 crystals, our DFT code's and VASP's mean charges of an element differed by 0.01 e in the median, and by about 0.3 e at most, in perchlorates, where our DFT code's match a calculation with all the electrons."}, "notes": ["A Bader charge is not an oxidation state: in a salt it's usually smaller, and in an alloy it also counts how the atoms share the space.", "Our own script averages the atoms' charges, and gives any maximum of the density on a bond between two like atoms of a non-metal or metalloid to those atoms.", "Electrons between the atoms, as in an electride, count as an atom's unless the density has a maximum there."], "structure": {"cell": {"a": 7.171, "c": 3.865}, "sites": [["Sc", "4g", 0.1741, 0.6741, 0], ["Mg", "2b", 0, 0, 0.5], ["Ga", "4h", 0.3761, 0.8761, 0.5]], "relaxed_in": "r²SCAN", "starting_structure": "a measured one from the Crystallography Open Database"}, "values": {"mean_charges_e": {"Sc": 1.44, "Mg": 1.18, "Ga": -2.03}, "mean_basin_volumes_Å3": {"Sc": 13.0, "Mg": 10.3, "Ga": 31.5}}, "ground_state": {"method": "r²SCAN", "program": "our DFT code", "energy_above_hull_meV_per_atom": 0, "magnetic_order": "none"}, "run_times": {"this_property": ["Our DFT code, r²SCAN single point with Bader charges (10 atoms, 448 k-points): 27 s on 4 vCPUs (AMD EPYC)."]}}